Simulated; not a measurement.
{"formula": "CuTeCl6", "space_group": "C2", "property": "magnetic ground state among collinear orders", "method": {"name": "r²SCAN+rVV10", "program": "dft", "known_error": "On insulators without a U in our tests, it told rightly whether a magnet has a net moment or is an antiferromagnet in 124 of 135, missed measured ordered moments by 0.4 μB on average, and gave an order to 9 of 22 that really have none. Its competing phases and elements may have used any of our builds. Put on one zero, their energies agreed within 0.13 meV per atom in nine of ten, but about one magnetic run in fifty ended in another state."}, "notes": ["The moments are spins alone, and a site's is that within a sphere whose radius is about 0.4 of its atom's shortest bond.", "A label such as Cl1 counts that element's sites, in the structure's order.", "The values with spin–orbit coupling rest on a further run, with no atom moved and the spins started along c. All the others leave it out.", "r²SCAN binds monovalent Cu in halides too weakly against divalent Cu and the metal, by 0.3 to 0.5 eV for each Cu atom in our tests against measurement. So it makes the real CuCl, CuBr and CuI unstable, and halides with less Cu too stable.", "Without a U, the gap in r²SCAN+rVV10 of a compound with moments on an open d shell can be several times too narrow."], "caution": "Some of these results are doubtful; see the notes after them.", "values": {"magnetic_order": "antiferromagnetic", "kind_of_order_is_decided_in_this_method": false, "net_moment_μB_per_formula_unit": 0.0, "site_moments_μB": {"Cu": [0.57, -0.57], "Cl1": [0.08, -0.08], "Cl3": [0.07, -0.07]}, "with_spin_orbit": {"sizes_of_spin_moments_μB": {"Cu": 0.57}}, "without_it_on_the_same_k_points": {"sizes_of_spin_moments_μB": {"Cu": 0.57}}, "list_of_orders": [{"order": "the ground state's order (spins opposed in all of the Cu–Cu pairs at 6.20 Å, half at 6.29 Å and none at 6.56 Å)", "energy_meV_per_magnetic_atom": -0.4}, {"order": "spins opposed in none of the Cu–Cu pairs at 6.20 Å, all at 6.29 Å and all at 6.56 Å", "energy_meV_per_magnetic_atom": -0.3}, {"order": "spins opposed in none of the Cu–Cu pairs at 6.20 Å, all at 6.29 Å and none at 6.56 Å", "energy_meV_per_magnetic_atom": -0.3}, {"order": "parallel spins", "energy_meV_per_magnetic_atom": 0}]}, "structure": {"cell": {"a": 6.202, "b": 10.947, "c": 6.561, "beta": 104.06}, "sites": [["Cu", "2a", 0, 0, 0], ["Te", "2b", 0, 0.8801, 0.5], ["Cl", "4c", 0.2219, 0.0506, 0.798], ["Cl", "4c", 0.2238, 0.73, 0.7095], ["Cl", "4c", 0.2659, 0.8982, 0.2537]], "relaxed_in": "r²SCAN+rVV10", "starting_structure": "a calculated one from the Alexandria database"}, "ground_state": {"method": "r²SCAN+rVV10", "program": "dft", "energy_above_hull_meV_per_atom": 67}, "notes_on_the_results": {"notes": ["By their coarse meshes of k-points, the list's energies can be several meV off.", "The lowest orders that were compared lie within 1 meV per magnetic atom of each other, so in this method the crystal would order only below about 10 K, if at all, unless other pairs of spins couple more strongly.", "The magnetic order is undecided, since the lowest states are too close to rank with confidence. One of them has a net moment of 1.0 μB per formula unit, and the values are for another. Spins are opposed in all of the Cu–Cu pairs at 6.20 Å and in half at 6.29 Å. The spins form alternating (110) layers, 5.3 Å apart. With its spins parallel, the net moment is 1.00 μB per formula unit, which counts the spin outside the spheres too.", "This is the lowest state found from 11 collinear starts. The list's distances and energies, per Cu, are from rougher runs with fewer k-points, on the structure relaxed from parallel spins. With the full k-points, and relaxed only where that promised a gain, this state lies 0.4 meV per Cu below parallel spins. Relaxing this order promised next to no gain, so its structure is the one to which the parallel start relaxed. The gap depends on the order: in r²SCAN+rVV10 and on the same k-points, another state, with a net moment of 1.0 μB per formula unit, has a gap that is 0.11 eV narrower. The list leaves out further states, from +0.1 up."]}}